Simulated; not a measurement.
{"formula": "Ca4Bi2O", "space_group": "I4/mmm", "property": "vacancy", "of": {"defect": "Ca vacancy", "site": ["Ca", "4c", 0, 0.5, 0], "charge": 0}, "method": {"name": "r²SCAN+rVV10 supercell, relaxed in a fixed cell", "program": "dft", "known_error": "In 25 pure metals the vacancy's energy was 0.3 eV from the measured one on average and up to 1.1 eV off, and five vacancies other than O's in compounds with a gap were 0.2 to 1.1 eV too low; no alloy or metallic compound was checked, and of magnetic compounds only two oxides, whose O vacancies were 0.3 and 0.9 eV too high."}, "notes": ["It is in a supercell of 63 atoms that repeats every 12.9 Å.", "In the compound the chemical potential of Ca is at most its element's, and wherever it is lower, the vacancy costs less by as much.", "This functional tends to spread holes that may really be localised, with a distortion and a deep level, and no starting structure was made to localise one.", "Only the neutral defect was calculated, though in a crystal with a gap a charged one may cost less.", "An element's sites are numbered in the order in which the structure lists them.", "The values leave out spin–orbit coupling.", "The remaining notes are on the crystal's structure and ground state.", "Without spin–orbit coupling, the gap in r²SCAN+rVV10 of a compound of Pb, Bi or Po can be far wider than the real one, as it is in PbTe and Bi₂Te₃.", "With spin–orbit coupling a gap in r²SCAN+rVV10 is usually too narrow, so it needn't be nearer the real one than the gap without."], "caution": "Some of these results are doubtful; see the notes after them.", "structure": {"cell": {"a": 4.716, "c": 16.418}, "sites": [["Ca", "4c", 0, 0.5, 0], ["Ca", "4e", 0, 0, 0.1631], ["Bi", "4e", 0, 0, 0.3594], ["O", "2a", 0, 0, 0]], "relaxed_in": "r²SCAN+rVV10", "starting_structure": "a calculated one from the Materials Project"}, "values": {"formation_energy_with_its_atom_put_in_its_element_eV": 3.22, "the_same_with_no_atom_moved_eV": 4.3, "element_as": "fcc Ca (space group Fm-3m)", "change_of_net_moment_muB": 0.0}, "ground_state": {"method": "r²SCAN+rVV10", "program": "dft", "energy_above_hull_meV_per_atom": 0, "magnetic_order": "none"}, "notes_on_the_results": {"notes": ["Of the sites that DFT relaxed, the cheapest is Ca1.", "Relaxing moves the nearest atoms: 2 O by 0.15 Å outwards on average.", "The crystal's gap in r²SCAN+rVV10 is 1.15 eV, and the vacancy leaves 2.0 holes in the valence band or near it. Electrons or holes crowd the band of so small a cell, and an estimate of that, 0.39 eV, has been taken off the energy. Even so, the vacancy's energy can lie 0.5 eV from a lone one's.", "A learned potential (PET-OMat) gave DFT its first guesses, and found no other low minimum by pushing the atoms around this vacancy. Also relaxed: Ca2, 0.43 eV higher (its largest move is O's 0.34 Å)."]}, "run_times": {"this_property": ["The learned potential PET-OMat, relaxations of a supercell with a vacancy (62 atoms, 2 defect positions): 27 s on 16 vCPUs (Intel Xeon).", "r²SCAN+rVV10 relaxation in a fixed cell, 4 runs (4 k-points): from 2.1 min to 8.4 min (both of those: 62 atoms, 5 steps) on 16 vCPUs, summing to 18 min.", "r²SCAN+rVV10 single point, 8 runs (62 atoms): from 34 s (16 k-points) to 3.1 min (4 k-points, spin-polarised) on 16 vCPUs, summing to 13 min.", "r²SCAN+rVV10 single point, 2 runs: 16 s (7 atoms, 144 k-points) and 7.4 min (62 atoms, 4 k-points) on 4 vCPUs (Intel Xeon).", "Together these used 8.8 vCPU-hours.", "Its runs, timed or not, include those on the perfect crystal, but not any shared ones behind its element's energy."]}}